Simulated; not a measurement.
{"formula": "SrBi2Ta2O9", "space_group": "Cmc2_1", "property": "a dopant's or impurity's charge states, levels and formation energy", "of": {"defect": "Ir on Ta's site"}, "series": ["Guests on Ta's site in SrBi2Ta2O9 (Cmc2_1)", "Ir on Ta's site in different crystals"], "results": {"r²SCAN": {"method": {"name": "r²SCAN supercell at one k-point, searched from several starting structures in PBEsol, with more supplied afterwards, corrected for its size, and set against HSE06's band edges", "program": "VASP 6.6.1 for the supercells and the alignment of the band edges, and our DFT code for the host's permittivities, gap in HSE06 and competing phases, with our own scripts for the search, the relaxations and the size correction", "known_error": "As it's run here, against 33 measured levels of 4d and 5d metals on a site (21 in Si or Ge), this method was 0.18 eV off on average, or 14% of the gap (35% at worst), and mostly too high, where guessing mid-gap is 26% off. Any that it didn't find in the gap (5) count as at its edge. That passed our mark. The tests of the method as it's run here weren't blind: the calculation, and our rules for which values count, were refined after results on those cases had been seen, though nothing was fitted to them. Formation energies were checked only for 8 interstitial 3d metals in Si, and were 0.43 eV (16%) from measured ones on average, and mostly too low.", "formation_energies": "They are VASP's, all lowered by 0.18 eV, which is our DFT code's difference from it on single points at a charge of 0, each with its own elements. That is because VASP's PAW files here are lighter. At a charge of +4 the shifted energy still lies about 0.22 eV above our DFT code's."}, "values": {"host_band_gap_in_HSE06_eV": 3.77, "stable_charges": [4, 2, 1, 0, -1, -2], "further_charges_may_be_stable": true, "transition_levels": [{"charges": "+4/+2", "above_valence_band_eV": 0.71, "below_conduction_band_eV": 3.05}, {"charges": "+2/+1", "above_valence_band_eV": 0.82, "below_conduction_band_eV": 2.94}, {"charges": "+1/0", "above_valence_band_eV": 1.43, "below_conduction_band_eV": 2.34}, {"charges": "0/-1", "above_valence_band_eV": 2.13, "below_conduction_band_eV": 1.64}, {"charges": "-1/-2", "above_valence_band_eV": 2.38, "below_conduction_band_eV": 1.38}], "formation_energy_with_fermi_level_at_valence_band_top_eV": {"+4": -3.21, "+3": -2.44, "+2": -1.79, "+1": -0.97, "0": 0.46, "-1": 2.6, "-2": 4.98}, "formation_energy_with_fermi_level_in_mid_gap_eV": 0.46, "growth_for_these_energies": {"favours_the_defect": "most", "chemical_potentials_from_elements_at_0_K_eV": {"Ir": -0.71, "Ta": -8.93}, "in_equilibrium_with": ["O₂ gas at 1000 K and 1 bar", "solid Bi₂Ir₂O₇ from the Materials Project", "solid Bi₂O₃ from the Materials Project", "solid Sr₂Ta₂O₇ from the Materials Project"]}, "unpaired_electrons": {"+4": 2, "+2": 2, "+1": 3, "0": 2, "-1": 1, "-2": 0}, "capture_of_a_carrier": {"charge_before": -1, "captures": "hole", "zero_phonon_line_eV": 2.13, "relaxation_energy_eV": 0.77, "mean_phonon_energy_meV": 69, "huang_rhys_factor": 11.2, "classical_barrier_to_nonradiative_capture_eV": 0.6, "emission_peak_if_radiative_eV": 1.36, "emission_width_at_300_K_eV": 0.58}}, "bader_charges": {"method": "Bader's partition of r²SCAN's density in our DFT code, on VASP's structures and spins, in units of e. They are usually much smaller than formal charges.", "by_the_cell's_charge": {"+4": {"guest": 2.45, "atom_that_it_replaces": 3.02, "nearest_neighbours": [{"element": "O", "count": 6, "mean_charge": -1.06, "in_the_perfect_crystal": -1.32}]}, "+2": {"guest": 2.41, "atom_that_it_replaces": 3.02, "nearest_neighbours": [{"element": "O", "count": 6, "mean_charge": -1.07, "in_the_perfect_crystal": -1.32}]}, "+1": {"guest": 2.3, "atom_that_it_replaces": 3.02, "nearest_neighbours": [{"element": "O", "count": 6, "mean_charge": -1.12, "in_the_perfect_crystal": -1.32}]}, "0": {"guest": 2.11, "atom_that_it_replaces": 3.02, "nearest_neighbours": [{"element": "O", "count": 6, "mean_charge": -1.16, "in_the_perfect_crystal": -1.32}]}, "−1": {"guest": 1.87, "atom_that_it_replaces": 3.02, "nearest_neighbours": [{"element": "O", "count": 6, "mean_charge": -1.2, "in_the_perfect_crystal": -1.32}]}, "−2": {"guest": 1.59, "atom_that_it_replaces": 3.02, "nearest_neighbours": [{"element": "O", "count": 6, "mean_charge": -1.22, "in_the_perfect_crystal": -1.32}]}}}, "second_code": {"method": "Our DFT code repeated the stable states in r²SCAN as single points on VASP's structures and spins, with its own PAW files and its own energies of the elements. It then searched each for a lower electronic state, with the spin free and the atoms held. The structures, the band edges, any change in a larger supercell and any hydrogen-like estimate are taken from the first calculation, so those aren't checked.", "levels_above_valence_band": {"(+4/+2)": {"VASP_eV": 0.71, "dft_eV": 0.76, "difference_as_percent_of_the_gap": 1.2}, "(+2/+1)": {"VASP_eV": 0.82, "dft_eV": 0.9, "difference_as_percent_of_the_gap": 2.1}, "(+1/0)": {"VASP_eV": 1.43, "dft_eV": 1.48, "difference_as_percent_of_the_gap": 1.3}, "(0/−1)": {"VASP_eV": 2.13, "dft_eV": 2.2, "difference_as_percent_of_the_gap": 1.7}, "(−1/−2)": {"VASP_eV": 2.38, "dft_eV": 2.43, "difference_as_percent_of_the_gap": 1.4}}, "formation_energy_from_the_elements_in_mid_gap": {"VASP_eV": 8.86, "dft_eV": 8.69, "difference_as_percent": -2.0}, "search_by_charge": {"+4": "It found no state more than 0.05 eV lower.", "+2": "It found no state more than 0.05 eV lower.", "+1": "It found no state more than 0.05 eV lower.", "0": "It found no state more than 0.05 eV lower.", "−1": "It found no state more than 0.05 eV lower.", "−2": "It found no state more than 0.05 eV lower."}}, "g0w0": {"method": "Our DFT code ran G₀W₀ from r²SCAN, without spin–orbit coupling, on the host's own cell, with a k-mesh of 5×5×2, and on the defect's closed shells, with the supercell's 112 sites and one k-point. A closed shell's quasiparticle gives the level with the atoms held, and our own code corrects that for the cell's size, taking its charge as a point. VASP's energy of the relaxation that follows is added where an electron leaves, and subtracted where one arrives. A level that takes several electrons at once is the mean of its steps. These levels weren't converged in the cell's size or checked against measurements, and a d or f level can depend strongly on the functional from which G₀W₀ starts.", "host's_gap_eV": 4.11, "levels": {"(−1/−2)": {"r²SCAN's_level_as_percent_of_HSE06's_gap": 63, "G₀W₀'s_level_above_its_valence_band_eV": 2.47, "as_percent_of_its_gap": 60, "steps": [{"from_charge": -2, "to_charge": -1, "G₀W₀'s_level_with_the_atoms_held_eV": 1.76, "r²SCAN's_relaxation_energy_eV": 0.71}]}}}}, "HSE06": {"method": {"name": "HSE06 supercell at one k-point, with the atoms relaxed from where r²SCAN left them after a search in PBEsol, and also from where the other hybrid did, and from its own state with a further hole, and from the structures that were supplied afterwards, and corrected for its size", "program": "Our DFT code, after the semilocal runs in VASP 6.6.1, with our own scripts for the search, the relaxations and the size correction", "known_error": "As it's run here, against 33 measured levels of 4d and 5d metals on a site (21 in Si or Ge), this method was 0.12 eV off on average, or 10% of the gap (32% at worst), and mostly too high, where guessing mid-gap is 26% off. Any that it didn't find in the gap (6) count as at its edge. That passed our mark. The tests of the method as it's run here weren't blind: the calculation, and our rules for which values count, were refined after results on those cases had been seen, though nothing was fitted to them."}, "values": {"host_band_gap_eV": 3.76, "stable_charges": [4, 1, 0, -1, -2], "further_charges_may_be_stable": true, "transition_levels": [{"charges": "+4/+1", "above_valence_band_eV": 0.64, "below_conduction_band_eV": 3.12}, {"charges": "+1/0", "above_valence_band_eV": 1.18, "below_conduction_band_eV": 2.58}, {"charges": "0/-1", "above_valence_band_eV": 1.99, "below_conduction_band_eV": 1.77}, {"charges": "-1/-2", "above_valence_band_eV": 2.28, "below_conduction_band_eV": 1.48}], "capture_of_a_carrier": {"charge_before": -1, "captures": "hole", "zero_phonon_line_eV": 1.99, "relaxation_energy_eV": 0.89, "mean_phonon_energy_meV": 71, "huang_rhys_factor": null, "classical_barrier_to_nonradiative_capture_eV": 0.34, "emission_peak_if_radiative_eV": 1.09, "emission_width_at_300_K_eV": 0.63}}}, "DD-RSH-CAM": {"method": {"name": "DD-RSH-CAM supercell at one k-point, with the atoms relaxed from where r²SCAN left them after a search in PBEsol, and corrected for its size", "program": "Our DFT code, after the semilocal runs in VASP 6.6.1, with our own scripts for the search, the relaxations and the size correction", "known_error": "As it's run here, against 31 measured levels of 4d and 5d metals on a site (21 in Si or Ge), this method was 0.17 eV off on average, or 13% of the gap (32% at worst), and mostly too high, where guessing mid-gap is 25% off. Any that it didn't find in the gap (6) count as at its edge. That passed our mark. It gave no value for 2 more. The tests of the method as it's run here weren't blind: the calculation, and our rules for which values count, were refined after results on those cases had been seen, though nothing was fitted to them."}, "values": {"stable_charges": null, "transition_levels": null}}}, "agreement": "The functionals r²SCAN and HSE06 agree that this defect can turn positive (a donor level) or negative (an acceptor level), but not on its charges: in r²SCAN it is stable at a charge of +4, +2, +1, 0, −1 and −2; in HSE06 at +4, +1, 0, −1 and −2. A level counts here however deep it is, and needn't dope the crystal. Further charges may be stable in each. The defect has no settled list of charges in DD-RSH-CAM. Of the levels that can be compared, (+1/0) differs most: r²SCAN and HSE06 put it 38% and 31% of the way up their gaps, and differ by 7% of the gap. Levels that aren't settled in DD-RSH-CAM are left out of this comparison, and may differ more. These results aren't independent: they share the structures that were supplied, the hybrids otherwise start from r²SCAN's structures and spins, from each other's, or from their own with a further hole, and try no other charge, and r²SCAN takes HSE06's band edges.", "formation_energy_from_the_elements_in_mid_gap": {"about": "The guest comes from its element at 0 K, and any atom that it replaces returns to its own, so no compound limits their chemical potentials. The Fermi level is in the middle of HSE06's gap, and each method has its own lowest charge there. The elements have r²SCAN's structures and magnetic orders in each method, but for weak moments and moves worth under 0.05 eV, and any change that r²SCAN found in a larger supercell is added in each, unless the notes on HSE06 say otherwise. Unless it's noted otherwise, the r²SCAN and rev-vdW-DF2 values are VASP's, shifted by our DFT code's difference from it on single points in r²SCAN. The HSE06 value comes from the same code and supercells as its levels, with no dispersion forces. The rev-vdW-DF2 value comes from single points in VASP on r²SCAN's structures and spins, at each charge within 0.5 eV of the lowest in r²SCAN. HSE06's and rev-vdW-DF2's formation energies haven't been checked against measurements. HSE06's value rests on elemental Ir and Ta, and a hybrid is poorly suited to a metal with partly filled d bands.", "r²SCAN": {"program": "VASP, shifted towards our DFT code", "charge": 0, "energy_eV": 8.69}, "HSE06": {"program": "our DFT code", "charge": 0, "energy_eV": 8.72, "by_charge_with_fermi_level_at_valence_band_top_eV": {"+4": 5.62, "+1": 7.54, "0": 8.72, "−1": 10.71, "−2": 12.99}}, "rev-vdW-DF2": {"program": "VASP, shifted towards our DFT code", "charge": 0, "energy_eV": 8.36}, "agreement": {"on_the_sign": "they agree", "spread_eV": 0.36, "spread_as_percent_of_the_mean_size": 4}}, "explaining_quantities": {"about": "These are for the first supercell, and the charges that came out stable, except those whose energy is only an estimate. Each functional relaxes from the last one's structure, and stops once it's predicted to gain under 8 meV more (16 in r²SCAN, after its first step), so distances may be a few hundredths of an Å off its own minimum, or still the last one's. One k-point can split bonds that should be equal, by as much as 6% for a soft centre in a narrow gap, and so a splitting of that size doesn't show a real distortion. A guest's move off its site may be false too. Orbitals are Kohn–Sham ones at the supercell's one k-point, which misses the band edges, and count from that functional's own valence-band top with no correction for the cell's charge, so they aren't transition levels. The nearest atoms needn't all be bonded.", "host_band_edges_on_r²SCAN's_structure_with_the_mean_potentials_aligned": {"r²SCAN": {"valence_band_top_eV": 0.0, "conduction_band_bottom_eV": 2.92}, "HSE06": {"valence_band_top_eV": -0.57, "conduction_band_bottom_eV": 3.2}}, "host_static_permittivity_in_r²SCAN_principal_values": [65.8, 75.7, 85.4], "r²SCAN": {"moments_and_shares": "within VASP's atomic spheres", "nearest_atoms_of_the_replaced_atom_Å": {"O": [1.89, 1.95, 1.96, 2.01, 2.03, 2.12]}, "by_charge": {"+4": {"nearest_atoms_Å": {"O": [1.83, 1.85, 1.92, 1.92, 1.94, 1.98]}, "guest_off_its_site_Å": 0.12, "largest_move_of_a_host_atom_Å": 0.5, "the_cell's_moment_μB": 2, "moment_on_the_guest_μB": 0.95, "highest_filled_orbital": {"eV": 0.16, "percent_on_the_guest": 31}, "lowest_empty_orbital": {"eV": 0.47, "percent_on_the_guest": 43}}, "+2": {"nearest_atoms_Å": {"O": [1.84, 1.89, 1.92, 1.93, 1.95, 1.97]}, "guest_off_its_site_Å": 0.09, "largest_move_of_a_host_atom_Å": 0.14, "the_cell's_moment_μB": 2, "moment_on_the_guest_μB": 1.02, "highest_filled_orbital": {"eV": 0.09, "percent_on_the_guest": 31}, "lowest_empty_orbital": {"eV": 0.36, "percent_on_the_guest": 36}}, "+1": {"no_atom_moved_in_this_functional": true, "nearest_atoms_Å": {"O": [1.87, 1.92, 1.93, 1.95, 1.96, 2.0]}, "guest_off_its_site_Å": 0.08, "largest_move_of_a_host_atom_Å": 0.11, "the_cell's_moment_μB": 3, "moment_on_the_guest_μB": 1.47, "highest_filled_orbital": {"eV": 0.18, "percent_on_the_guest": 33}, "lowest_empty_orbital": {"eV": 0.97, "percent_on_the_guest": 56}}, "0": {"nearest_atoms_Å": {"O": [1.86, 1.98, 1.98, 1.99, 1.99, 2.0]}, "guest_off_its_site_Å": 0.09, "largest_move_of_a_host_atom_Å": 0.12, "the_cell's_moment_μB": 2, "moment_on_the_guest_μB": 1.07, "highest_filled_orbital": {"eV": 0.81, "percent_on_the_guest": 57}, "lowest_empty_orbital": {"eV": 1.73, "percent_on_the_guest": 57}}, "-1": {"nearest_atoms_Å": {"O": [1.95, 1.98, 1.99, 2.02, 2.02, 2.05]}, "guest_off_its_site_Å": 0.09, "largest_move_of_a_host_atom_Å": 0.14, "the_cell's_moment_μB": 1, "moment_on_the_guest_μB": 0.62, "highest_filled_orbital": {"eV": 1.36, "percent_on_the_guest": 59}, "lowest_empty_orbital": {"eV": 1.89, "percent_on_the_guest": 64}}, "-2": {"nearest_atoms_Å": {"O": [2.01, 2.02, 2.02, 2.02, 2.05, 2.1]}, "guest_off_its_site_Å": 0.12, "largest_move_of_a_host_atom_Å": 0.23, "the_cell's_moment_μB": 0, "highest_filled_orbital": {"eV": 1.65, "percent_on_the_guest": 67}, "lowest_empty_orbital": {"eV": 3.23, "percent_on_the_guest": 0}}}}, "HSE06": {"moments_and_shares": "Hirshfeld's and Voronoi's, in our DFT code", "nearest_atoms_of_the_replaced_atom_Å": {"O": [1.88, 1.94, 1.95, 2.01, 2.04, 2.09]}, "by_charge": {"+4": {"nearest_atoms_Å": {"O": [1.78, 1.81, 1.9, 1.9, 1.91, 1.99]}, "guest_off_its_site_Å": 0.13, "largest_move_of_a_host_atom_Å": 0.63, "the_cell's_moment_μB": 2, "moment_on_the_guest_μB": 0.95, "highest_filled_orbital": {"eV": -0.01, "percent_on_the_guest": 7}, "lowest_empty_orbital": {"eV": 1.37, "percent_on_the_guest": 38}}, "+1": {"nearest_atoms_Å": {"O": [1.82, 1.9, 1.91, 1.94, 1.95, 1.95]}, "guest_off_its_site_Å": 0.09, "largest_move_of_a_host_atom_Å": 0.15, "the_cell's_moment_μB": 3, "moment_on_the_guest_μB": 1.52, "highest_filled_orbital": {"eV": 0.07, "percent_on_the_guest": 18}, "lowest_empty_orbital": {"eV": 1.92, "percent_on_the_guest": 46}}, "0": {"nearest_atoms_Å": {"O": [1.82, 1.95, 1.97, 1.97, 1.98, 1.99]}, "guest_off_its_site_Å": 0.08, "largest_move_of_a_host_atom_Å": 0.15, "the_cell's_moment_μB": 2, "moment_on_the_guest_μB": 1.09, "highest_filled_orbital": {"eV": 0.57, "percent_on_the_guest": 44}, "lowest_empty_orbital": {"eV": 2.82, "percent_on_the_guest": 47}}, "-1": {"nearest_atoms_Å": {"O": [1.93, 1.97, 1.99, 2.01, 2.01, 2.02]}, "guest_off_its_site_Å": 0.09, "largest_move_of_a_host_atom_Å": 0.15, "the_cell's_moment_μB": 1, "moment_on_the_guest_μB": 0.64, "highest_filled_orbital": {"eV": 1.21, "percent_on_the_guest": 46}, "lowest_empty_orbital": {"eV": 3.01, "percent_on_the_guest": 54}}, "-2": {"nearest_atoms_Å": {"O": [2.01, 2.02, 2.02, 2.02, 2.04, 2.07]}, "guest_off_its_site_Å": 0.11, "largest_move_of_a_host_atom_Å": 0.23, "the_cell's_moment_μB": 0, "highest_filled_orbital": {"eV": 1.53, "percent_on_the_guest": 55}, "lowest_empty_orbital": {"eV": 4.11, "percent_on_the_guest": 0}}}}}, "structure": {"host": {"relaxed_in": "r²SCAN", "relaxed_by": "our DFT code", "cell": {"a": 25.143, "b": 5.553, "c": 5.558}, "sites": [["Sr", "4a", 0, 0.2478, 0], ["Bi", "8b", 0.1999, 0.2819, 0.0875], ["Ta", "8b", 0.0833, 0.2521, 0.4973], ["O", "4a", 0, 0.2068, 0.4833], ["O", "8b", 0.0675, 0.4914, 0.7453], ["O", "8b", 0.0836, 0.0127, 0.2263], ["O", "8b", 0.1567, 0.317, 0.4776], ["O", "8b", 0.2503, 0.0204, 0.2961]], "starting_structure": "a measured one from the Crystallography Open Database"}, "defect_in_r²SCAN": {"supercell_vectors_Å": [[0.0, 0.0, -11.117], [0.0, 11.105, -5.558], [12.571, -2.776, 0.0]], "the_16_nearest_atoms_from_the_guest_by_charge_Å": {"+4": [["O", 1.8, 0.33, -0.01], ["O", 0.07, -1.4, 1.21], ["O", -0.25, 1.37, -1.31], ["O", -0.32, 1.28, 1.4], ["O", -1.93, -0.25, -0.08], ["O", 0.17, -1.32, -1.47], ["Sr", -2.01, -0.04, -2.76], ["Sr", -2.0, 2.78, 0.04], ["Sr", -2.04, -2.78, 0.01], ["Sr", -2.02, -0.01, 2.84], ["Bi", 2.91, 0.16, -2.37], ["Ta", 0.11, -2.81, -2.75], ["Ta", 0.1, 2.79, -2.8], ["Ta", 0.11, 2.76, 2.86], ["Ta", 0.06, -2.81, 2.8], ["Bi", 2.99, 2.56, 0.6]], "+2": [["O", 1.81, 0.33, -0.08], ["O", -0.29, 1.27, 1.37], ["O", 0.13, -1.27, -1.44], ["O", 0.16, -1.43, 1.28], ["O", -1.93, -0.28, -0.02], ["O", -0.32, 1.41, -1.33], ["Sr", -2.04, 0.01, -2.76], ["Sr", -2.05, -2.8, 0.05], ["Sr", -2.04, 2.81, 0.03], ["Sr", -2.03, -0.01, 2.85], ["Bi", 3.04, 0.19, -2.32], ["Ta", 0.08, 2.78, -2.76], ["Ta", 0.08, -2.81, -2.77], ["Ta", 0.08, -2.78, 2.83], ["Ta", 0.07, 2.8, 2.84], ["O", 1.9, 2.36, 2.66]], "+1": [["O", 1.84, 0.32, -0.05], ["O", -0.32, 1.31, 1.38], ["O", 0.14, -1.42, 1.3], ["O", 0.13, -1.32, -1.43], ["O", -0.29, 1.4, -1.35], ["O", -1.98, -0.28, -0.03], ["Sr", -2.03, -0.02, -2.75], ["Sr", -2.03, 2.79, 0.03], ["Sr", -2.03, -2.79, 0.03], ["Sr", -2.02, -0.02, 2.81], ["Bi", 3.01, 0.16, -2.32], ["Ta", 0.09, 2.76, -2.76], ["Ta", 0.08, -2.79, -2.76], ["Ta", 0.08, 2.77, 2.8], ["Ta", 0.08, -2.78, 2.79], ["Bi", 3.01, 2.64, 0.51]], "0": [["O", 1.83, 0.32, -0.04], ["O", -0.33, 1.35, 1.42], ["O", 0.12, -1.46, 1.34], ["O", -1.97, -0.28, -0.03], ["O", 0.13, -1.37, -1.44], ["O", -0.3, 1.43, -1.36], ["Sr", -2.0, -0.02, -2.74], ["Sr", -2.0, 2.78, 0.04], ["Sr", -2.0, -2.79, 0.04], ["Sr", -1.99, -0.02, 2.81], ["Bi", 3.0, 0.16, -2.3], ["Ta", 0.08, 2.75, -2.75], ["Ta", 0.08, 2.73, 2.78], ["Ta", 0.09, -2.79, -2.74], ["Ta", 0.09, -2.78, 2.77], ["Bi", 3.0, 2.63, 0.53]], "-1": [["O", 1.91, 0.39, -0.07], ["O", 0.13, -1.45, 1.34], ["O", -0.3, 1.43, -1.36], ["O", 0.17, -1.39, -1.45], ["O", -0.3, 1.39, 1.43], ["O", -2.03, -0.28, -0.01], ["Sr", -1.98, -0.03, -2.71], ["Sr", -1.99, 2.77, 0.06], ["Sr", -1.97, -0.01, 2.79], ["Sr", -1.99, -2.79, 0.04], ["Bi", 2.91, 0.15, -2.17], ["Ta", 0.07, 2.74, -2.73], ["Ta", 0.08, 2.72, 2.78], ["Ta", 0.1, -2.78, -2.72], ["Ta", 0.09, -2.77, 2.76], ["Bi", 2.94, 2.55, 0.54]], "-2": [["O", -0.23, 1.46, -1.37], ["O", 0.19, -1.39, -1.45], ["O", 0.17, -1.48, 1.37], ["O", -0.27, 1.39, 1.44], ["O", 2.01, 0.38, -0.04], ["O", -2.08, -0.29, 0.0], ["Sr", -1.94, -0.02, -2.68], ["Sr", -1.95, 2.75, 0.06], ["Sr", -1.94, -2.78, 0.05], ["Sr", -1.93, -0.02, 2.79], ["Bi", 2.89, 0.16, -2.09], ["Ta", 0.11, 2.74, -2.73], ["Bi", 2.93, 2.47, 0.53], ["Ta", 0.11, 2.72, 2.77], ["Ta", 0.12, -2.77, -2.72], ["Ta", 0.12, -2.76, 2.74]]}}}, "notes": {"on all the methods": ["Charges from +4 to −4 were calculated, in a supercell of 112 atoms whose images lie 11.1 Å apart. There, at one mean-value k-point, away from Γ, VASP relaxed 123 defect structures with PBEsol, and then, with r²SCAN, the best at each charge that the defect held. A relaxation stops, often at its first step in the second functional, once it is predicted to gain under 4 meV more in the first or 8 meV in the second (16 after its first step), and that gain is counted. One that runs out of steps may have up to 50 meV left. The size correction (after Kumagai and Oba) uses a static permittivity of 66 to 85 by axis. Of the structures in PBEsol, 28 began from random distortions, at charges of +4, +3, +2, +1, 0, −1 and −2. Where PBEsol left other forms near the best there, the lowest few were relaxed in r²SCAN too. That stage found no clearly lower state that is counted. After all that, one more structure was supplied, since other runs of ours suggested a lower state or a further stable charge. At +4 there was one that we had relaxed from HSE06's structure in a first pass. That one was relaxed in r²SCAN in the first supercell. That lowered r²SCAN's own state by 0.36 eV at +4. No such find was supplied at other charges.", "With r²SCAN, VASP also ran the states that are stable or nearly so in a larger supercell, of 252 atoms whose images lie 15.1 Å apart, but not every run there finished and came to rest. So they all keep the first cell's energies.", "Every value leaves out spin–orbit coupling, which in r²SCAN narrows the host's gap by 0.02 eV (1%). It is strong in the 5d shell of Ir, so any level or spin that involves that shell is less sure.", "The host was relaxed with its symmetry kept. On a coarser k-mesh that both codes took, VASP's gap with the supercell's PAW files differs from our DFT code's in HSE06 by −0.061 eV (−1.6%), and in DD-RSH-CAM by −0.062 eV (−1.4%). The conduction-band bottom is set by our DFT code's gap, so depths below it from VASP's cells would change by as much against VASP's own.", "DD-RSH-CAM's share of exact exchange comes from the electronic permittivity in r²SCAN, and wasn't made self-consistent. Fitted to the screening in the random-phase approximation on r²SCAN's bands, its inverse range is 1.40 Å⁻¹.", "The search can still miss a lower structure. In 91 settled defects of a random sample, twelve further random starting structures at each charge that they held lowered the least energy at some Fermi level by over 0.1 eV in 11, in r²SCAN's first supercell. The median of those falls was 0.4 eV (17% of the gap), and the largest 1.9 eV. Counting unstable charges too, 27 of 424 states fell by over 0.1 eV. This record's values include no such further random structures.", "To scale any error here, 0.1 eV is 2.7% of this crystal's gap in HSE06. The tests and other runs of ours that the methods' notes cite mostly used earlier builds of the programs."], "on r²SCAN": ["Aligned by the mean electrostatic potential, HSE06's valence-band top lies 0.57 eV below r²SCAN's, and its conduction-band bottom 0.28 eV above r²SCAN's, whose gap is 2.92 eV with the supercell's settings. Unless it is said below, a deep level stays put while those edges move, so its depth changes by that edge's shift.", "The level (+4/+2) takes more than one electron at once, but there the charge +3 lies 0.06 eV higher, so near that a negative U isn't shown.", "At a charge of −2, it has 6 O at 2.01 to 2.10 Å, where Ta had 6 O at 1.88 to 2.11 Å. At a charge of −1, with one unpaired electron and 64% of the atoms' spin on one Ir, it has 6 O at 1.95 to 2.05 Å, where Ta had 6 O at 1.88 to 2.11 Å. At a charge of 0, with two unpaired electrons and 58% of the atoms' spin on one Ir, it has 6 O at 1.86 to 2.00 Å, where Ta had 6 O at 1.88 to 2.11 Å. At a charge of +1, with three unpaired electrons and 54% of the atoms' spin on one Ir, it has 6 O at 1.87 to 2.00 Å, where Ta had 6 O at 1.88 to 2.11 Å. At a charge of +2, with two unpaired electrons and 52% of the atoms' spin on one Ir, it has 6 O at 1.84 to 1.97 Å, where Ta had 6 O at 1.88 to 2.11 Å.", "At a charge of −1 the defect can capture a hole from the valence-band top, which frees 2.13 eV. The atoms then move, by 3.2 amu^½ Å in mass-weighted distance, and give 0.77 eV to phonons, so the emission peaks at 1.36 eV. Of that relaxation, 0.28 eV is the correction for the cell's size, mostly for the ions' polarisation beyond it. The motion and its forces are only those within the cell. By the forces that set off that motion, the phonons' mean energy is 69 meV, and so the Huang–Rhys factor is 11. That makes the band 0.54 eV wide at half its height in the cold, and 0.58 eV at 300 K. The two states' parabolas cross 0.60 eV up, which is the classical barrier to capture without light. Any error in HSE06's gap passes into these energies. Stiff modes rule the phonons' mean energy, so the Huang–Rhys factor is a lower bound. This isn't the light of a transition within Ir's own d or f shells, which wasn't calculated. The hole is taken from its band's edge, though by this method it first traps itself in this crystal, by 0.61 eV, which would lower the zero-phonon line by as much. In our tests of an earlier version of this method in GaN, emission peaks were 0.15 to 0.9 eV too low, or 4 to 26% of its gap.", "At a charge of +2 and 0 at least one starting structure didn't settle, or moved atoms too far out for this cell, and is left out. Where Ir has a partly filled d or f shell, its levels are less sure, since r²SCAN misplaces such a shell.", "O₂ is taken as no richer than at 1000 K and 1 bar, and all else is at 0 K. With the Fermi level less than 0.97 eV above the valence-band top, or less than 1.28 eV below the conduction-band bottom, its energy is below zero, so it would form until it had pushed the Fermi level back.", "By this method, the last hole at a charge of +4 is bound hardly more deeply, if at all, than one that traps itself in the perfect crystal, which gains 0.61 eV with its self-interaction avoided. So it may belong or pass to the host, and that charge may not be stable. Its structure at a charge of +4 isn't described here, and may differ by bonds that are broken or made. In such a compound of Bi and Ta, HSE06's gap may be too wide as well as too narrow, and the levels' depths err with it. The edges' error also passes into the formation energies of charged states, and of those with a shallow or localised carrier.", "The chemical potentials rest on energies at 0 K in r²SCAN, by our DFT code, of the elements, the host and any competing phases, each relaxed within its symmetry and searched for lower magnetic states in small cells. Those phases were picked from lists of known and predicted crystals by earlier calculations and learned potentials' estimates, so one may have been missed. Unmeasured cells that seem to be only the host with a little of the guest weren't counted.", "No charge more positive than +4 was calculated, though it may reach one, so a level may be missing, and the formation energy too high.", "Only the nearest neighbours are listed, so longer bonds may be left out."], "on HSE06": ["Our DFT code then relaxed the perfect cell and ten of the defect's structures in HSE06, on the same lattice. The perfect cell's atoms moved by up to 0.07 Å, which gained 0.29 eV, and the defect's structures were given the same moves beforehand. The valence-band top and the gap of 3.76 eV are HSE06's by our DFT code for the crystal's own cell, whose atoms were relaxed likewise, but on a k-mesh and with its symmetry kept. That narrowed the gap by 0.01 eV.", "At each structure's end our DFT code searched for a lower electronic state, with the net spin free. The atoms were held in that search, so it can miss a state that is lower only once they have moved. For the states that count it found none more than 0.03 eV lower.", "At a charge of +4 the defect was also relaxed from the structure and spin that it first had in DD-RSH-CAM, which gave a lower state than it had until then. At a charge of +1 the defect was also relaxed from this hybrid's state at a charge of 0, with a further hole put on another O nearby, which gave no clearly lower state with that hole trapped. Last, this hybrid relaxed the defect straight from each supplied structure. At +4 that gave the state that counts, whose gain on relaxing is from there.", "As the Fermi level rises through the gap, the defect's charge goes from +4 to +1, then 0, then −1, then −2. (+4/+1) lies 0.64 eV above the valence-band top and 3.12 eV below the conduction-band bottom. It takes more than one electron at once (negative U), and there the charge +3 lies 0.40 eV higher and +2 lies 0.17 eV higher. (+1/0) lies 1.18 eV above the valence-band top and 2.58 eV below the conduction-band bottom. (0/−1) lies 1.99 eV above the valence-band top and 1.77 eV below the conduction-band bottom. (−1/−2) lies 2.28 eV above the valence-band top and 1.48 eV below the conduction-band bottom.", "Counting from the valence-band top, the study from r²SCAN's energies, in HSE06's gap of 3.77 eV on r²SCAN's structure, has (+4/+2) at 0.71 eV; (+2/+1) at 0.82 eV; (+1/0) at 1.43 eV; (0/−1) at 2.13 eV; (−1/−2) at 2.38 eV.", "At a charge of −2, it has 6 O at 2.01 to 2.07 Å, where Ta had 6 O at 1.87 to 2.09 Å. At a charge of −1, with one unpaired electron and 63% of the atoms' spin on one Ir, it has 6 O at 1.93 to 2.02 Å, where Ta had 6 O at 1.87 to 2.09 Å. At a charge of 0, with two unpaired electrons and 79% of the atoms' spin on one Ir and one O, it has 6 O at 1.82 to 1.99 Å, where Ta had 6 O at 1.87 to 2.09 Å. At a charge of +1, with three unpaired electrons and 51% of the atoms' spin on one Ir, it has 6 O at 1.82 to 1.95 Å, where Ta had 6 O at 1.87 to 2.09 Å. At a charge of +4, with two unpaired electrons and 47% of the atoms' spin on one Ir, it has 6 O at 1.78 to 1.99 Å, where Ta had 6 O at 1.87 to 2.09 Å.", "The defect's own relaxation in HSE06 gained 0.26 eV at +4, 0.28 eV at +3, 0.10 eV at +2, 0.06 eV at +1, 0.03 eV at 0, 0.02 eV at −1 and 0.03 eV at −2.", "At a charge of −1 the defect can capture a hole from the valence-band top, which frees 1.99 eV. The atoms then move, by 3.7 amu^½ Å in mass-weighted distance, and give 0.89 eV to phonons, so the emission peaks at 1.09 eV. Of that relaxation, 0.29 eV is the correction for the cell's size, mostly for the ions' polarisation beyond it. The motion and its forces are only those within the cell. By the forces that set off that motion, the phonons' mean energy is 71 meV. That makes the band 0.59 eV wide at half its height in the cold, and 0.63 eV at 300 K. The two states' parabolas cross 0.34 eV up, which is the classical barrier to capture without light. Any error in HSE06's gap passes into these energies. Stiff modes rule the phonons' mean energy, and far softer ones the atoms' motion, so that Huang–Rhys factor can't be trusted. This isn't the light of a transition within Ir's own d or f shells, which wasn't calculated. This hybrid's light, as it's calculated here, wasn't checked against measurement.", "At a charge of +2 and 0 at least one starting structure didn't settle, or moved atoms too far out for this cell, and is left out. Where Ir has a partly filled d or f shell, its levels are less sure, since its starting structures and spins come mostly from semilocal functionals, and a hybrid too can misplace such a shell.", "In the study in r²SCAN, the last hole at a charge of +4 is bound hardly more deeply, if at all, than one that traps itself in the perfect crystal, which gains 0.61 eV with its self-interaction avoided. So it may belong or pass to the host, and that charge may not be stable. In such a compound of Bi and Ta, HSE06's gap may be too wide as well as too narrow, and the levels' depths err with it.", "The search can miss holes that are trapped on separate anions, and the hybrid was given a further start for them only where its notes say so, on one choice of atoms. So a state with several holes may lie lower than any here, by some tenths of an eV or more, which would move or add levels on the valence band's side.", "No charge more positive than +4 was calculated, though it may reach one, so a level may be missing, and the formation energy too high.", "A further hole began with its spin parallel to the others. ", "Only the nearest neighbours are listed, so longer bonds may be left out."], "on DD-RSH-CAM": ["Our DFT code then relaxed the perfect cell and seven of the defect's structures in DD-RSH-CAM, on the same lattice. The perfect cell's atoms moved by up to 0.13 Å, which gained 1.06 eV, and the defect's structures were given the same moves beforehand. The valence-band top and the gap of 4.43 eV are DD-RSH-CAM's by our DFT code for the crystal's own cell, whose atoms were relaxed likewise, but on a k-mesh and with its symmetry kept. That narrowed the gap by 0.03 eV. DD-RSH-CAM's share of exact exchange falls from 100% at short range to 19% at long range, which is the inverse of the crystal's electronic permittivity, and is half way between at 0.3 Å. Where a band edge is made of d levels whose shell isn't full, DD-RSH-CAM's gap can be far too wide: by 1 to 3 eV in the monoxides from MnO to NiO (Liu et al., 2020, J. Phys.: Condens. Matter 32, 015502). In our tests it is 0.7 eV too wide in TiO₂, whose shell is empty, and in LiCoO₂, whose cobalt has no moment, it is 6.5 eV where HSE06 gives 4.2.", "At each structure's end our DFT code searched for a lower electronic state, with the net spin free. The atoms were held in that search, so it can miss a state that is lower only once they have moved. At a charge of +4 the state that counts is that search's, with two unpaired electrons, and lies 0.65 eV below the state with no net spin from which the search began, which is part of its gain on relaxing.", "This hybrid was run on no supplied structure.", "Its levels in DD-RSH-CAM aren't settled, since not every run finished soundly.", "Counting from the valence-band top, the study from r²SCAN's energies, in HSE06's gap of 3.8 eV, has (+4/+2) at 0.71 eV; (+2/+1) at 0.82 eV; (+1/0) at 1.43 eV; (0/−1) at 2.13 eV; (−1/−2) at 2.38 eV. That puts (+4/+2) 3.06 eV, (+2/+1) 2.94 eV, (+1/0) 2.34 eV, (0/−1) 1.64 eV and (−1/−2) 1.38 eV below HSE06's conduction-band bottom.", "These further numbers aren't settled. By DD-RSH-CAM's own states, at +4, +3, +1, 0, −1 and −2, (+4/+1) lies 1.00 eV above the valence-band top, (+1/0) lies 1.45 eV above the valence-band top, (0/−1) lies 2.11 eV below the conduction-band bottom and (−1/−2) lies 1.88 eV below the conduction-band bottom."]}, "run_times": ["HSE06 single point, with a search for lower states, in our DFT code, 2 runs (112 atoms): 852 to 1,710 s each on 8 vCPUs (AMD EPYC).", "HSE06 relaxation, with a search for lower states, in our DFT code, 12 runs (112 atoms): 1,200 to 19,076 s each on 8 vCPUs (AMD EPYC, Intel Xeon).", "HSE06 band edges of the host in our DFT code (28 atoms): 61 s on 16 vCPUs (AMD EPYC).", "HSE06 relaxation of the host's own cell in our DFT code (28 atoms): 318 s on 8 vCPUs (AMD EPYC).", "HSE06 band edges of the host in our DFT code (28 atoms): 111 s on 8 vCPUs (AMD EPYC).", "DD-RSH-CAM single point, with a search for lower states, in our DFT code (112 atoms): 1,713 s on 8 vCPUs (AMD EPYC).", "DD-RSH-CAM relaxation, with a search for lower states, in our DFT code, 8 runs (112 atoms): 2,359 to 44,132 s each on 8 vCPUs (AMD EPYC, Intel Xeon).", "DD-RSH-CAM band edges of the host in our DFT code (28 atoms): 129 s on 16 vCPUs (AMD EPYC).", "DD-RSH-CAM relaxation of the host's own cell in our DFT code (28 atoms): 524 s on 8 vCPUs (AMD EPYC).", "DD-RSH-CAM band edges of the host in our DFT code (28 atoms): 783 s on 8 vCPUs (Intel Xeon).", "DD-RSH-CAM relaxation, with a search for lower states, in our DFT code, which ended unfinished: 21,602 s on 8 vCPUs (AMD EPYC).", "HSE06 single point of a reference in our DFT code, 2 runs (1 atoms): 20 to 27 s each on 8 vCPUs (AMD EPYC).", "r²SCAN single point, with a search for lower states, in our DFT code, 7 runs (112 atoms): 219 to 415 s each on 8 vCPUs (AMD EPYC, Intel Xeon).", "r²SCAN single point of a reference in our DFT code, 2 runs (1 atoms): 4 to 5 s each on 8 vCPUs (AMD EPYC).", "G₀W₀ of the host in our DFT code (28 atoms): 457 s on 16 vCPUs (Intel Xeon).", "G₀W₀ of a doped supercell in our DFT code (112 atoms): 231 s on 16 vCPUs (Intel Xeon)."]}